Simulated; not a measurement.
{"material": "amorphous SiO₂/largely crystalline HfO₂ with an oxide layer of 50% Pb and 50% Sr", "family": "dipole layers between amorphous silica and largely crystalline hafnia", "design": {"dopant": "Sr", "codopant": "Pb", "share": 50}, "added_cations_1e14_per_cm2": {"Pb": 3.63, "Sr": 3.63}, "method": "Learned potentials made this structure. NEP89 quenched the two films, and PET-MAD relaxed them, and then, with every mass set to 25 u, melted the middle of the stack at 5000 K, held it at 3200 K for 4.5 ps, cooled it to 1400 K in 9 ps and then to 100 K, and relaxed it. r²SCAN at 500 eV (PAW, Γ point, dipole correction) then relaxed it for up to 12 steps, towards 0.12 eV/Å. Atoms tagged 0 stayed where the potentials put them, and those tagged 2 moved as one body. The undoped stacks' and crystalline oxides' values were calculated beforehand in the DFT code, with the same PAW files. A threshold shift is the vacuum step of a blank, which is the same stack with a layer of HfO₂, less this stack's.", "check_against_measurements": "This method missed its check: for six elements, differences between mean shifts were 0.32 V off, where 0.25 was allowed and predicting no change gives 0.44. That supports a large change's direction, and not its size. The other quantities are unchecked. No measured shift was compared for Pb. Measured with Sr alone, in other stacks: the most negative of five caps of unknown dose (Kirsch et al., Applied Physics Letters, 2008), whose shifts were 0.25 to 0.6 V in size (Sivasubramani et al., VLSI Symposium 2007).", "limits": "There is no silicon channel, gate metal or fixed charge, and the layer was put at the interface by hand. The potentials have no explicit long-range electrostatics. PET-MAD's energies favour large dipoles more than r²SCAN's do, so it probably exaggerates differences between layers. The slab's free faces can set its gap. The melt's height is fixed by an assumed volume for each oxide, which the added thickness mostly repeats.", "note": "This is one small glass. Its step scatters from glass to glass by 0.6 to 1.2 V, depending on the layer, so only the mean of many is a prediction. A state's shares are as the DFT code divides it among the atoms, and another division would give other shares.", "zero_of_the_shifts": "The blank only adds HfO₂ to HfO₂, which should shift nothing, yet its vacuum step lies 0.26 ± 0.05 V from that of the stack with no layer, for an unknown cause. So the zero of these shifts is unsure by about that much, and those from the blank were mostly more negative than the measured ones.", "threshold_shift_of_all_cells_V": {"mean": -1.064, "standard_error": 0.081, "cells": 126, "mean_from_the_stack_with_no_layer": -0.791}, "r2SCAN": {"vacuum_step_hafnia_less_silica_eV": -0.151, "slab_gap_eV": 3.129, "highest_filled_state_shares": {"Si": 0.0, "O": 0.85, "Hf": 0.03, "Sr": 0.0, "Pb": 0.12}, "lowest_empty_state_shares": {"Si": 0.01, "O": 0.4, "Hf": 0.03, "Sr": 0.01, "Pb": 0.54}, "threshold_shift_V": -0.81, "largest_force_left_eV_per_angstrom": 0.075, "dopants": {"Pb": {"effective_coordination_number": 3.49, "oxygen_bond_angstrom": 2.335, "share_of_its_oxygens_on_Si": 0.27, "share_of_its_oxygens_on_Hf": 0.73}, "Sr": {"effective_coordination_number": 4.71, "oxygen_bond_angstrom": 2.521, "share_of_its_oxygens_on_Si": 0.41, "share_of_its_oxygens_on_Hf": 0.65}}, "Si_O_Si_bridges": 44, "oxygens_on_one_Si": 8, "O_O_bonds": 0}, "structure_from_the_learned_potentials": {"cell_angstrom": [10.5, 10.5, 29.0], "elements": "Si O Si O O Si Si O Si O O O O Si O Si O O O O Si O Si O O Si Si Si O O O O Si O O Si O O O Si O O O Si O Si O O O O O O O Si Si O O O O O O O Si Si Si O Si O O Si O O Hf Hf Hf Hf Hf O O O Hf Hf O Hf Hf O O O O O O Hf O O O O O O Hf Hf O Hf O O O O O O Hf O O O Hf O Hf O Hf Hf O O O O O Hf O Hf O O O O O Hf Hf O Hf Hf O O O O O O O O O Sr Pb O O Pb Pb Sr O Sr O Pb Sr O O O", "tags": "1111001010010000000001011110000101010010101000101011001100011111111100112221222221112211211212121111121211121212221211212212121212211221211121221111111111111111", "positions_angstrom": [[7.893, 5.164, 8.802], [2.979, 0.761, 12.028], [0.03, 8.91, 11.876], [9.284, 7.89, 12.091], [0.617, 8.298, 5.714], [5.634, 7.336, 8.395], [2.706, 1.727, 10.726], [6.863, 6.361, 8.844], [7.764, 7.747, 12.635], [8.092, 10.269, 7.79], [0.619, 5.64, 5.85], [5.063, 8.025, 9.71], [3.835, 1.949, 5.224], [0.667, 4.243, 6.68], [4.625, 6.351, 7.569], [8.202, 0.136, 6.196], [4.425, 3.103, 7.465], [7.179, 9.641, 5.384], [0.771, 4.534, 8.278], [8.822, 2.155, 8.425], [4.677, 1.736, 8.304], [7.907, 4.465, 10.289], [8.435, 2.931, 7.058], [2.635, 9.079, 9.647], [6.196, 2.42, 14.784], [1.744, 6.516, 11.634], [4.226, 10.403, 12.61], [1.352, 7.004, 6.31], [7.817, 1.752, 6.073], [5.42, 7.312, 5.222], [9.778, 3.491, 6.358], [0.107, 9.32, 10.301], [3.579, 0.453, 5.867], [5.513, 0.656, 11.886], [2.006, 3.444, 6.247], [3.707, 8.249, 10.534], [9.753, 10.49, 5.716], [1.272, 7.04, 7.943], [3.213, 6.722, 10.898], [5.799, 8.831, 5.789], [4.106, 8.919, 11.936], [2.869, 7.014, 5.761], [1.328, 7.972, 12.219], [7.788, 0.97, 8.839], [6.238, 1.427, 8.628], [0.658, 9.84, 6.212], [7.05, 3.714, 12.678], [2.009, 0.063, 5.657], [9.292, 5.98, 8.59], [0.725, 9.852, 7.821], [7.844, 0.529, 10.408], [7.782, 1.117, 12.981], [3.978, 0.544, 7.445], [3.627, 3.347, 6.07], [7.933, 4.902, 11.879], [1.552, 0.983, 9.818], [5.976, 8.555, 7.382], [4.214, 4.76, 5.471], [7.401, 4.099, 7.581], [2.012, 5.499, 12.83], [7.119, 6.348, 11.991], [4.01, 1.865, 9.761], [7.471, 2.533, 13.801], [0.395, 5.984, 8.863], [7.06, 0.22, 11.801], [2.403, 3.156, 11.352], [1.269, 9.945, 9.354], [9.31, 4.978, 12.649], [4.566, 9.791, 5.306], [4.319, 6.324, 5.966], [10.493, 10.19, 12.835], [0.723, 6.092, 10.434], [6.794, 4.418, 22.246], [9.381, 2.665, 23.344], [4.131, 9.668, 23.337], [2.555, 4.416, 18.396], [9.383, 9.665, 23.342], [8.234, 0.919, 23.77], [5.385, 6.166, 21.761], [2.663, 6.167, 21.957], [1.547, 4.418, 22.248], [5.102, 6.17, 19.629], [3.642, 3.439, 16.948], [10.42, 2.624, 19.627], [9.38, 6.164, 23.344], [5.425, 4.421, 23.721], [9.075, 9.351, 17.924], [1.309, 4.417, 20.09], [0.174, 7.92, 23.71], [3.744, 6.058, 18.081], [4.204, 0.915, 19.032], [1.547, 7.918, 22.241], [0.583, 1.206, 15.615], [8.233, 4.418, 23.772], [0.731, 4.329, 15.267], [0.174, 4.414, 23.718], [4.011, 4.203, 19.771], [1.389, 9.52, 18.132], [2.464, 7.8, 18.278], [10.336, 2.916, 16.204], [4.028, 8.127, 19.531], [6.796, 7.913, 22.242], [1.122, 2.872, 17.917], [2.66, 2.67, 21.96], [6.532, 0.933, 20.1], [9.035, 3.042, 17.732], [9.29, 7.897, 19.995], [0.136, 2.66, 21.762], [5.257, 2.585, 19.627], [7.915, 6.164, 21.95], [6.518, 7.948, 20.175], [5.381, 2.676, 21.761], [6.797, 0.918, 22.242], [2.66, 9.669, 21.949], [10.494, 9.718, 19.56], [5.423, 0.92, 23.709], [7.739, 4.557, 18.36], [5.254, 9.763, 19.64], [8.234, 7.911, 23.77], [9.262, 4.416, 19.821], [7.91, 2.67, 21.956], [2.984, 7.922, 23.768], [9.3, 0.949, 19.456], [4.131, 2.67, 23.347], [1.309, 7.794, 20.083], [1.545, 0.918, 22.243], [7.241, 4.78, 16.211], [2.984, 0.916, 23.768], [6.204, 3.094, 17.938], [0.133, 9.669, 21.757], [5.425, 7.918, 23.713], [7.849, 7.898, 18.596], [5.449, 3.846, 15.975], [2.983, 4.421, 23.778], [4.132, 6.168, 23.346], [10.401, 6.149, 19.635], [5.383, 9.664, 21.754], [6.286, 9.326, 17.977], [4.557, 4.953, 14.625], [6.538, 4.453, 20.097], [0.14, 6.163, 21.763], [1.196, 0.969, 20.132], [0.174, 0.913, 23.716], [7.907, 9.665, 21.96], [7.069, 9.137, 12.139], [0.585, 3.444, 12.914], [8.863, 5.945, 15.191], [7.667, 7.647, 14.235], [6.472, 6.286, 18.231], [5.146, 8.657, 15.56], [9.514, 10.377, 14.741], [4.318, 4.558, 12.244], [8.886, 2.706, 14.598], [2.484, 5.967, 15.247], [1.254, 6.088, 17.996], [7.799, 0.779, 17.8], [2.54, 0.911, 17.163], [4.307, 10.265, 14.2], [8.984, 6.249, 18.01], [3.146, 8.216, 16.399]]}, "structure_after_r2SCAN": {"cell_angstrom": [10.5, 10.5, 29.0], "elements": "Si O Si O O Si Si O Si O O O O Si O Si O O O O Si O Si O O Si Si Si O O O O Si O O Si O O O Si O O O Si O Si O O O O O O O Si Si O O O O O O O Si Si Si O Si O O Si O O Hf Hf Hf Hf Hf O O O Hf Hf O Hf Hf O O O O O O Hf O O O O O O Hf Hf O Hf O O O O O O Hf O O O Hf O Hf O Hf Hf O O O O O Hf O Hf O O O O O Hf Hf O Hf Hf O O O O O O O O O Sr Pb O O Pb Pb Sr O Sr O Pb Sr O O O", "tags": "1111001010010000000001011110000101010010101000101011001100011111111100112221222221112211211212121111121211121212221211212212121212211221211121221111111111111111", "positions_angstrom": [[7.915, 5.196, 8.729], [2.855, 0.806, 11.953], [-0.165, 8.845, 11.739], [9.074, 7.822, 11.668], [0.617, 8.298, 5.714], [5.634, 7.336, 8.395], [2.638, 1.766, 10.641], [6.863, 6.361, 8.844], [7.646, 7.71, 12.43], [8.092, 10.269, 7.79], [0.619, 5.64, 5.85], [5.025, 7.997, 9.714], [3.835, 1.949, 5.224], [0.667, 4.243, 6.68], [4.625, 6.351, 7.569], [8.202, 0.136, 6.196], [4.425, 3.103, 7.465], [7.179, 9.641, 5.384], [0.771, 4.534, 8.278], [8.822, 2.155, 8.425], [4.677, 1.736, 8.304], [8.007, 4.496, 10.19], [8.435, 2.931, 7.058], [2.658, 9.17, 9.595], [5.902, 2.481, 14.458], [1.598, 6.531, 11.548], [4.096, 10.449, 12.553], [1.352, 7.004, 6.31], [7.817, 1.752, 6.073], [5.42, 7.312, 5.222], [9.778, 3.491, 6.358], [0.101, 9.315, 10.212], [3.579, 0.453, 5.867], [5.378, 0.618, 11.75], [2.006, 3.444, 6.247], [3.652, 8.281, 10.503], [9.753, 10.49, 5.716], [1.272, 7.04, 7.943], [3.052, 6.786, 10.799], [5.799, 8.831, 5.789], [3.961, 8.927, 11.941], [2.869, 7.014, 5.761], [1.114, 7.925, 12.21], [7.788, 0.97, 8.839], [6.238, 1.427, 8.628], [0.658, 9.84, 6.212], [6.909, 3.667, 12.394], [2.009, 0.063, 5.657], [9.277, 6.016, 8.389], [0.725, 9.852, 7.821], [7.813, 0.502, 10.388], [7.592, 1.067, 12.917], [3.978, 0.544, 7.445], [3.627, 3.347, 6.07], [7.816, 4.912, 11.767], [1.492, 1.036, 9.725], [5.976, 8.555, 7.382], [4.214, 4.76, 5.471], [7.401, 4.099, 7.581], [1.885, 5.45, 12.66], [6.926, 6.311, 11.863], [3.984, 1.875, 9.738], [7.257, 2.547, 13.589], [0.346, 5.995, 8.8], [6.927, 0.174, 11.718], [2.305, 3.209, 11.189], [1.263, 9.979, 9.33], [9.146, 5.045, 12.602], [4.566, 9.791, 5.306], [4.319, 6.324, 5.966], [10.168, 10.074, 12.723], [0.564, 6.097, 10.376], [6.409, 4.47, 21.781], [8.996, 2.716, 22.88], [3.746, 9.719, 22.872], [2.202, 4.44, 17.944], [8.998, 9.716, 22.877], [7.85, 0.97, 23.305], [5.0, 6.217, 21.296], [2.278, 6.218, 21.492], [1.162, 4.47, 21.784], [4.746, 6.216, 19.168], [3.365, 3.51, 16.512], [10.082, 2.651, 19.185], [8.996, 6.215, 22.879], [5.04, 4.472, 23.256], [8.697, 9.413, 17.471], [0.945, 4.477, 19.621], [-0.21, 7.971, 23.246], [3.384, 6.115, 17.618], [3.841, 0.952, 18.545], [1.163, 7.97, 21.776], [0.333, 1.167, 15.208], [7.848, 4.47, 23.308], [0.624, 4.247, 14.978], [-0.211, 4.465, 23.253], [3.644, 4.248, 19.309], [1.01, 9.572, 17.663], [2.091, 7.861, 17.872], [10.141, 2.868, 15.864], [3.655, 8.171, 19.105], [6.412, 7.964, 21.777], [0.886, 2.811, 17.54], [2.275, 2.721, 21.496], [6.154, 0.97, 19.623], [8.777, 3.082, 17.349], [8.912, 7.954, 19.549], [-0.249, 2.712, 21.298], [4.867, 2.621, 19.177], [7.53, 6.215, 21.486], [6.148, 8.014, 19.697], [4.997, 2.727, 21.296], [6.413, 0.969, 21.778], [2.275, 9.72, 21.484], [10.12, 9.781, 19.102], [5.039, 0.971, 23.244], [7.424, 4.591, 17.96], [4.872, 9.802, 19.183], [7.849, 7.962, 23.305], [8.903, 4.479, 19.415], [7.525, 2.721, 21.491], [2.599, 7.973, 23.303], [8.916, 0.998, 19.023], [3.746, 2.721, 22.882], [0.932, 7.854, 19.624], [1.16, 0.969, 21.778], [7.014, 4.81, 15.825], [2.599, 0.968, 23.303], [5.912, 3.117, 17.53], [-0.252, 9.72, 21.292], [5.04, 7.97, 23.249], [7.496, 7.945, 18.142], [5.196, 3.934, 15.626], [2.599, 4.472, 23.313], [3.748, 6.22, 22.882], [10.045, 6.2, 19.19], [4.998, 9.715, 21.289], [5.871, 9.344, 17.47], [4.388, 5.129, 14.307], [6.162, 4.508, 19.645], [-0.245, 6.214, 21.299], [0.81, 0.995, 19.691], [-0.211, 0.964, 23.252], [7.522, 9.716, 21.495], [6.886, 9.091, 12.012], [0.418, 3.442, 12.668], [8.813, 5.912, 14.988], [7.741, 7.676, 14.026], [6.118, 6.318, 17.772], [4.945, 8.546, 15.313], [9.212, 10.236, 14.646], [4.203, 4.62, 12.006], [8.642, 2.816, 14.369], [2.276, 6.021, 14.984], [0.9, 6.142, 17.531], [7.398, 0.889, 17.381], [2.391, 0.754, 16.486], [4.162, 10.388, 14.146], [8.644, 6.304, 17.589], [2.879, 8.397, 16.057]]}, "run_times": ["melt and quench of 2 cells with the learned potential PET-MAD, 64 runs (160 atoms): 3,573 to 6,079 s each on 4 vCPUs (AMD EPYC, Intel Xeon).", "r²SCAN relaxation, 128 runs (160 atoms): 104 to 586 s each on 16 vCPUs (AMD EPYC, Intel Xeon).", "HSE06 single point, 4 runs (160 atoms): 405 to 635 s each on 16 vCPUs (AMD EPYC)."]}